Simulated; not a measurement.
{"formula": "Bi3TiNbO9", "space_group": "I4mm", "property": "effective masses", "method": {"name": "r²SCAN without spin–orbit coupling or phonons, as the bare bands' conductivity masses, averaged over each edge's carriers at 300 K", "program": "The DFT code and BoltzTraP2 26.3.1", "known_error": "Without spin–orbit coupling, masses in compounds of Tl, Pb, Bi, Po or At can be far off, and in our tests on two lead chalcogenides were about four times the measured ones or more."}, "notes": ["A carrier's mass is the harmonic mean over directions.", "The distance to the next band is the least at one k-point, among the states within 0.1 eV of the edge.", "Spin–orbit coupling on its heavy atoms can change the masses markedly.", "Values are capped at 50 mₑ. A heavier mass is only rough, and the interpolation's noise can make it far too light.", "Coordinates of k are in the reciprocal axes of the conventional cell.", "The remaining notes are on the crystal's structure and ground state.", "With spin–orbit coupling a gap in r²SCAN is usually too narrow, so it needn't be nearer the real one than the gap without."], "structure": {"cell": {"a": 3.836, "c": 24.955}, "sites": [["Bi", "2a", 0, 0, 0], ["Bi", "2a", 0, 0, 0.1874], ["Bi", "2a", 0, 0, 0.3995], ["Ti", "2a", 0, 0, 0.6097], ["Nb", "2a", 0, 0, 0.7863], ["O", "2a", 0, 0, 0.5388], ["O", "2a", 0, 0, 0.6994], ["O", "2a", 0, 0, 0.862], ["O", "4b", 0, 0.5, 0.1251], ["O", "4b", 0, 0.5, 0.2762], ["O", "4b", 0, 0.5, 0.4501]], "relaxed_in": "r²SCAN", "starting_structure": "a calculated one from the Materials Project"}, "values": {"electron_mass_mₑ": 0.47, "electron_masses_by_direction_mₑ": {"in the ab plane": 0.31, "along c": "over 50"}, "electron_density_of_states_mass_mₑ": 1.0, "effective_density_of_conduction_states_at_300_K_per_cm3": 2.7e+19, "conduction_bottom_at": "zone-boundary point k = (0, 0, 1)", "distance_to_the_next_conduction_band_eV": 0.1, "hole_mass_mₑ": 1.3, "hole_masses_by_direction_mₑ": {"in the ab plane": 0.9, "along c": "over 50"}, "hole_density_of_states_mass_mₑ": 3.2, "effective_density_of_valence_states_at_300_K_per_cm3": 1.5e+20, "valence_top_at": "zone-boundary point k = (0.5, 0, 0.5)", "distance_to_the_next_valence_band_eV": 0.53}, "ground_state": {"method": "r²SCAN", "program": "dft", "energy_above_hull_meV_per_atom": 56, "magnetic_order": "none"}, "notes_on_the_results": {"notes": ["Electrons, whose edge lies at the zone-boundary point k = (0, 0, 1): 0.31 mₑ in the ab plane and over 3400 along c, with a harmonic mean of 0.47. Their density-of-states mass, with all bands and valleys, is 1.04 mₑ. At the edge's own wavevector, the next band lies 0.15 eV higher. Among the states within 0.1 eV of the edge, that vertical distance falls to about 0.10 eV.", "Holes, whose edge lies at the zone-boundary point k = (0.5, 0, 0.5): 0.90 mₑ in the ab plane and 32000 along c, with a harmonic mean of 1.35. Their density-of-states mass, with all bands and valleys, is 3.23 mₑ. At the edge's own wavevector, the next band lies 0.58 eV lower. Among the states within 0.1 eV of the edge, that vertical distance falls to about 0.53 eV.", "The remaining notes are on the crystal's structure and ground state.", "The crystal lies 56 meV per atom above another structure of this formula, one from the Materials Project in space group P2_1.", "Without spin–orbit coupling, a wide gap in r²SCAN of an oxide of Bi is typically within about 10% of the measured edge of absorption."]}, "run_times": {"this_property": ["r²SCAN single point with band energies, 2 runs (14 atoms, 49 k-points): 9 s (bands at 1 k-point) and 13 s (bands at 40 k-points) on 4 vCPUs (AMD EPYC).", "r²SCAN single point with band energies, 5 runs (14 atoms, 49 k-points): from 12 s (bands at 135 k-points) to 34 s (bands at 320 k-points) on 16 vCPUs (AMD EPYC), summing to 1.7 min.", "BoltzTraP2, band interpolation and Boltzmann transport (14 atoms, 6 bands, 470 irreducible k-points): 18 s on 4 vCPUs (AMD EPYC).", "Together these used 30 vCPU-minutes."]}}